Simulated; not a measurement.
{"formula": "Rb2LiInBr6", "space_group": "Fm-3m", "property": "Bader charges", "method": {"name": "r²SCAN+rVV10, with Bader's analysis of the density", "program": "our DFT code", "known_error": "In our tests on over 100 crystals, our DFT code's and VASP's mean charges of an element differed by 0.01 e in the median, and by about 0.3 e at most, in perchlorates, where our DFT code's match a calculation with all the electrons."}, "notes": ["A Bader charge is not an oxidation state: in a salt it's usually smaller, and in an alloy it also counts how the atoms share the space.", "Our own script averages the atoms' charges, and gives any maximum of the density on a bond between two like atoms of a non-metal or metalloid to those atoms.", "The remaining notes are on the crystal's structure and ground state.", "The gap of a halide in r²SCAN+rVV10 is typically 25 to 35% too narrow, by our tests."], "values": {"mean_charges_e": {"Rb": 0.88, "Li": 0.91, "In": 1.56, "Br": -0.7}, "mean_basin_volumes_Å3": {"Rb": 29.8, "Li": 3.8, "In": 14.6, "Br": 38.0}}, "structure": {"cell": {"a": 10.697}, "sites": [["Rb", "8c", 0.25, 0.25, 0.25], ["Li", "4a", 0, 0, 0], ["In", "4b", 0.5, 0.5, 0.5], ["Br", "24e", 0.2508, 0, 0]], "relaxed_in": "r²SCAN+rVV10", "starting_structure": "a calculated one from the Alexandria database"}, "ground_state": {"method": "r²SCAN+rVV10", "program": "our DFT code", "energy_above_hull_meV_per_atom": 13, "magnetic_order": "none"}, "notes_on_the_results": {"notes": ["The remaining notes are on the crystal's structure and ground state.", "Another structure of this formula, one from Alexandria in space group P2_1/c, lies 7 meV per atom below the crystal."]}, "run_times": {"this_property": ["Our DFT code, r²SCAN+rVV10 single point with Bader charges (10 atoms, 5×5×5 k-mesh): 18 s on 4 vCPUs (Intel Xeon)."]}}